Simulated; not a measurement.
{"title": "Diffusion of Al through Nb, by vacancies", "series": ["Al in elemental metals, on the host's site", "Guests in Nb, on the host's site"], "method": "Plane-wave PAW DFT in our DFT code, in a neutral periodic cell of the ideal crystal, of fixed size, at 0 K, with no zero-point energy or spin–orbit coupling. The learned potential PET-OMat-S 1.0 proposed starting structures, and gives none of the values. r²SCAN relaxed them with quicker settings: a 2×2×2 k-mesh, a smearing of 0.2 eV, coarser grids, larger cores for a host's late metals, and plane waves that fade out around 390 eV. r²SCAN's energies are single points at those structures, on a 5×5×5 mesh (interpolated from a coarser one) with that cutoff at 390 eV and a search for lower electronic and magnetic states, and are extrapolated from a smearing of 0.1 eV to none. PBEsol, RPBE and optB86b-vdW gave single points on the coarse mesh, with spin only where r²SCAN has moments and with those structures stretched to each one's own lattice, and take r²SCAN's correction for the mesh.", "search": "The potential found 4 forms and tried 24 paths between them. r²SCAN then made 4 relaxations, screened the saddles that could matter by single points, and made 2 climbing-image elastic bands, from bent starts. No saddle's vibrations were calculated. The search allows one vacancy, within 5.2 Å of the guest, and at most one host atom on a wrong site, so it leaves out clusters of vacancies. This is diffusion through the perfect lattice, while in a real film grain boundaries are often much faster.", "definitions": "The migration barrier is the highest saddle of the lowest path found on which the guest can travel without end, over the defect's lowest form. The pair has to travel as a whole, so the vacancy must also get round the guest, or leave it and come back. A binding energy is positive where the two attract. The activation energies are the highest saddle over the lone guest on its site, with and without the cost of making the vacancy, and hold at low temperature while few guests are paired. But where a vacancy costs less than the binding energy, most guests on these sites are paired in equilibrium, so the one with equilibrium vacancies counts from the pair, and equals the migration barrier. Clusters aren't allowed for. A guest that prefers another sort of site has to pay that difference too. A removed host atom joins the host. A relaxation volume is by how much the defect would swell a free crystal, and directions are on the conventional cell's three axes.", "known_errors": "Against measurements, the main method's activation energies were 7% off on average (0.23 eV, and at worst 32% too low, for Pt in Pt) for self-diffusion in 9 metals, and 6% off on average (0.22 eV, and at worst 17% too high, for Al in Zr) for 14 solutes in Ni, W, Ti and Zr. Differences between guests in one host were off by 0.28 eV, which is 74% of their mean size, and 10 of the 11 over 0.3 eV had the right sign. That misses our mark for the differences. The barrier wasn't checked apart from the other terms. In tests, a final mesh 1.6 times as dense moved 9 barriers by 0.01 eV on average (0.4% of their size, and 0.03 eV at most), and 21 vacancies' formation energies by 0.03 eV on average (1.4% of their size, and 0.13 eV at most). Cells of twice the size moved 14 barriers by 0.09 eV on average (3.0% of their size, and 0.39 eV at most), and 12 vacancies' formation energies by 0.07 eV on average (2.3% of their size, and 0.29 eV at most). VASP in our DFT code's place moved 7 barriers by 0.01 eV on average (0.3% of their size, and 0.02 eV at most), and 4 vacancies' formation energies by 0.01 eV on average (0.3% of their size, and 0.02 eV at most). The search can miss a lower path or form. Of 53 routes that a test searched again, twice as hard and with other potentials, 4 ended with a saddle or a resting form over 0.1 eV lower, and 2 with one that much higher, by up to 23% of the barrier. Binding energies are less sure in proportion. The denser mesh moved 7 of them by 0.03 eV on average (9% of their size, and 0.06 eV at most), and the larger cells moved 10 by 0.04 eV (10%, and 0.14 eV at most).", "host": {"name": "Nb", "structure": "body-centred cubic", "space_group": "Im-3m (229)", "r²SCAN lattice constants, Å": [3.304, 3.304, 3.304], "r²SCAN bulk modulus, GPa": 175, "supercell": "108 sites, at least 14.02 Å from their images"}, "values": {"migration barrier, eV": {"r²SCAN": 0.94, "PBEsol": 0.74, "RPBE": 0.74, "optB86b-vdW": 0.72}, "vacancy's formation energy, eV": {"r²SCAN": 2.79, "PBEsol": 2.86, "RPBE": 2.61, "optB86b-vdW": 2.8}, "activation energy with equilibrium vacancies, eV": {"r²SCAN": 3.42, "PBEsol": 3.34, "RPBE": 3.09, "optB86b-vdW": 3.25}, "binding energy of the lowest pair, eV": {"r²SCAN": 0.31, "PBEsol": 0.27, "RPBE": 0.27, "optB86b-vdW": 0.27}, "activation energy at a fixed concentration of vacancies, eV": {"r²SCAN": 0.63, "PBEsol": 0.48, "RPBE": 0.47, "optB86b-vdW": 0.45}, "r²SCAN binding energy of a pair 4.67 Å apart, partly with the quicker settings, eV": -0.03, "the path's highest hop that moves the guest": {"in which": "the guest moves 2.76 Å", "its top over the lowest pair, eV": {"r²SCAN": 0.94, "PBEsol": 0.74, "RPBE": 0.74, "optB86b-vdW": 0.72}}, "directions": "That barrier is for travel in all three dimensions.", "agreement": "r²SCAN, PBEsol, RPBE and optB86b-vdW put the migration barrier from 0.72 to 0.94 eV, a spread of 23% of r²SCAN's value."}, "rates": {"about": "Each is log₁₀ of a rate in s⁻¹, as ν exp(−E/kT) with that functional's energy. ν is 4.3 THz, the frequency in a sine-shaped well of the limiting hop's r²SCAN height, length and mass. That leaves out the entropy and the number of equivalent hops, which can add two or more decades, and an error of 0.1 eV is 0.75 decades at 400 °C.", "one pair's passages over the highest saddle": {"100 °C": {"r²SCAN": -0.0, "PBEsol": 2.6, "RPBE": 2.7, "optB86b-vdW": 2.9}, "400 °C": {"r²SCAN": 5.6, "PBEsol": 7.1, "RPBE": 7.1, "optB86b-vdW": 7.2}, "800 °C": {"r²SCAN": 8.2, "PBEsol": 9.1, "RPBE": 9.2, "optB86b-vdW": 9.3}}, "one guest atom's, with equilibrium vacancies": {"100 °C": {"r²SCAN": -33.5, "PBEsol": -32.4, "RPBE": -29.0, "optB86b-vdW": -31.3}, "400 °C": {"r²SCAN": -12.9, "PBEsol": -12.4, "RPBE": -10.5, "optB86b-vdW": -11.7}, "800 °C": {"r²SCAN": -3.4, "PBEsol": -3.0, "RPBE": -1.9, "optB86b-vdW": -2.6}}}, "the lowest form, in r²SCAN": {"form": "The guest is on a site of Nb, 0.14 Å from its centre. Empty site: Nb (3.4 Å from the guest).", "guest's nearest atoms' distances, Å": {"Nb": [2.83, 2.83, 2.83, 2.84, 2.88, 2.88, 2.88, 2.89, 3.13, 3.21, 3.21, 3.21, 3.21]}, "guest's Bader charge, e": -0.36, "guest's Bader volume, Å³": 16.8, "guest's moment, μB": 0.0, "relaxation volume, Å³": -11.1, "atoms around the guest (x y z from it, Å)": "Nb -1.54 -1.68 1.68; Nb -1.54 1.68 1.69; Nb -1.54 -1.69 -1.68; Nb -1.55 1.68 -1.68; Nb 1.88 -1.53 -1.54; Nb 1.88 1.55 1.54; Nb 1.88 1.55 -1.55; Nb 1.90 -1.54 1.54; Nb -3.13 0.00 0.00; Nb 0.15 0.00 3.21; Nb 0.15 -3.21 0.00; Nb 0.14 3.21 -0.01; Nb 0.14 0.01 -3.21"}, "the highest saddle, in r²SCAN": {"on a hop in which": "the guest moves 2.76 Å", "guest's nearest atoms' distances, Å": {"Nb": [2.8, 2.8, 2.8, 2.8, 2.8, 2.8, 3.45, 3.45, 3.45, 3.46, 3.47, 3.48]}, "guest's Bader charge, e": -0.09, "guest's Bader volume, Å³": 18.4, "guest's moment, μB": 0.0, "relaxation volume, Å³": -8.9, "atoms around the guest (x y z from it, Å)": "Nb 2.54 -0.83 0.83; Nb 0.82 0.82 2.55; Nb -2.54 0.83 -0.83; Nb -0.82 2.55 0.82; Nb 0.81 -2.55 -0.82; Nb -0.82 -0.82 -2.55; Nb 2.38 2.37 0.80; Nb 2.38 -0.80 -2.37; Nb -2.38 0.80 2.37; Nb -2.38 -2.37 -0.80; Nb 0.80 -2.39 2.39; Nb -0.81 2.39 -2.39"}, "path": {"about": "Energies here are r²SCAN's with the quicker settings, over form A, which is the lowest with the final ones. These hops can be repeated without end, and each round advances the guest by 1.65 Å along [0 0 1] on average.", "forms": {"A": {"energy, eV": 0.0, "form": "The guest is on a site of Nb, 0.14 Å from its centre. Empty site: Nb (3.4 Å from the guest)."}, "B": {"energy, eV": 0.13, "form": "The guest is on a site of Nb, 0.05 Å from its centre. Empty site: Nb (2.8 Å from the guest)."}}, "hops": [{"from": "A", "to": "B", "in which": "an atom of Nb moves 2.51 Å", "top, eV": 0.66}, {"from": "B", "to": "B", "in which": "the guest moves 2.76 Å", "top, eV": 0.9}, {"from": "B", "to": "A", "in which": "an atom of Nb moves 2.51 Å", "top, eV": 0.66}]}, "run_times": ["r²SCAN relaxation of the perfect supercell, in our DFT code (108 atoms): 98 s on 16 vCPUs (AMD EPYC).", "r²SCAN single points at the full cutoff, on the fine mesh with a search for lower electronic states, and on the coarse mesh, in our DFT code, 6 runs (107 to 108 atoms): 810 to 1,511 s each on 16 vCPUs (AMD EPYC).", "single points in PBEsol, RPBE, optB86b-vdW, in our DFT code, 4 runs (107 to 108 atoms): 170 to 820 s each on 8 vCPUs (AMD EPYC, Intel Xeon).", "relaxations of a reference crystal or molecule in each functional, in our DFT code, 4 runs (1 to 4 atoms): 5 to 11 s each on 8 vCPUs (AMD EPYC).", "a search for forms and paths with the learned potential PET-OMat-S 1.0, which only proposes structures (107 atoms): 261 s on 8 vCPUs (AMD EPYC).", "a stretch of the search for the lowest path, which is many r²SCAN relaxations and elastic bands, in our DFT code (107 atoms): 1,420 s on 16 vCPUs (AMD EPYC).", "a search for single sites' forms with the learned potential PET-OMat-S 1.0, which only proposes structures, 2 runs (107 to 108 atoms): 70 to 119 s each on 4 vCPUs (AMD EPYC).", "r²SCAN relaxations of one site, in our DFT code, 2 runs (107 to 108 atoms): 88 to 148 s each on 8 vCPUs (AMD EPYC)."]}